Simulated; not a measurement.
{"formula": "Ho6CoBi2", "space_group": "P-62m", "property": "plasma frequency and Fermi velocity", "method": {"name": "r²SCAN+rVV10", "program": "Our DFT code and BoltzTraP2 26.3.1", "known_error": "In our tests on 28 metals, its plasma frequencies missed the measured ones by 13% in the median and were mostly too high, most of all in the magnets Fe and FeSn, at 1.7 and 2.6 times the measured."}, "notes": ["BoltzTraP2 interpolated the bands from 90 irreducible k-points. The sums over the Fermi surface are at 300 K, without spin–orbit coupling. The plasma frequency is Drude's, unscreened. All electrons are taken to have one mean free path λ, which isn't calculated. Correlations that make electrons heavier are left out.", "These are the figures of the magnetic order that is given, and can change much with that order.", "The remaining notes are on the crystal's structure and ground state.", "Ho is calculated as trivalent, with its 4f electrons held in the core, so their moment and levels are left out. Its PAW file is pslibrary's, regenerated with an added f projector that was set by agreement with VASP.", "r²SCAN puts the magnetic metals Cr, Fe and Co too low in energy beside many of their compounds, so one that has been made can seem unstable, most of all where that element is among its competing phases.", "The ground state's values with spin–orbit coupling are our DFT code's without it, plus the changes that VASP finds in r²SCAN, since our DFT code can't add it with our PAW files that hold 4f electrons in the core.", "r²SCAN+rVV10 can give a metal moments that are too large, or that the real one lacks, and can choose the wrong order."], "structure": {"cell": {"a": 8.237, "c": 4.09}, "sites": [["Ho", "3f", 0.3938, 0, 0], ["Ho", "3g", 0.7653, 0, 0.5], ["Co", "1a", 0, 0, 0], ["Bi", "2d", "1/3", "2/3", 0.5]], "relaxed_in": "r²SCAN+rVV10", "starting_structure": "a calculated one from the Materials Project"}, "values": {"plasma_frequency_eV": 1.85, "rms_fermi_velocity_1e5_m_per_s": 2.51, "resistivity_times_mean_free_path_1e-16_ohm_m2": 40.7, "lowest_plasma_frequency_eV": 1.39, "highest_plasma_frequency_eV": 2.54, "resistivity_times_mean_free_path_along_best_axis_1e-16_ohm_m2": 23.8, "resistivity_times_mean_free_path_along_worst_axis_1e-16_ohm_m2": 63.1, "spin_polarisation_of_current_percent": 53}, "ground_state": {"method": "r²SCAN+rVV10", "program": "our DFT code", "energy_above_hull_meV_per_atom": 18, "magnetic_order_without_4f_moments": "ferromagnetic"}, "notes_on_the_results": {"notes": ["The plasma frequency is 1.39 eV in the ab plane and 2.54 along c, with a root mean square of 1.85.", "The resistivity times λ is 63.1 × 10⁻¹⁶ Ω m² in the ab plane and 23.8 along c, with a harmonic mean of 40.7.", "The mean plasma frequency is 1.62 eV for the majority spin and 0.90 eV for the minority spin, which add in squares. In these sums the two spins have 0.36 and 0.20 states per eV and atom, with root-mean-square velocities of 2.74 and 2.04 × 10⁵ m/s. With one relaxation time, the current's spin polarisation is 53%, in favour of the majority spin.", "The remaining notes are on the crystal's structure and ground state.", "Its lanthanide's own metal may have a lower magnetic order or stacking than we have counted, which could raise the energy above the hull slightly."]}, "run_times": {"this_property": ["Our DFT code, r²SCAN+rVV10 single point with band energies, 3 runs (9 atoms, 432 k-points, spin-polarised): from 42 s (bands at 49 k-points) to 72 s (bands at 320 k-points) on 16 vCPUs (AMD EPYC), summing to 2.8 min.", "BoltzTraP2, band interpolation and Boltzmann transport, 2 runs (9 atoms, 12 bands): 3 s (49 irreducible k-points) and 3 s (90 irreducible k-points) on 4 vCPUs (AMD EPYC).", "Together these used 46 vCPU-minutes."]}}